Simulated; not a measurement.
{"formula": "Hg2GeSe4", "space_group": "I-4", "property": "dielectric response", "method": {"name": "r²SCAN perturbation theory for the field, and r²SCAN+rVV10 finite displacements for the vibrations, at 0 K", "program": "dft", "known_error": "In our tests against measurements, in r²SCAN, electronic permittivities of main-group and closed-shell compounds were typically 4% too high (65 crystals), and static ones under 20 were 4% off (85, mostly measured at room temperature)."}, "notes": ["In our tests on crystals that have gaps under 1.5 eV and no Pb or Bi, the electronic permittivity was up to 40% off.", "The indices and the reflectance, at normal incidence, hold well below the gap and above the vibrations, and the polarisability is by Clausius and Mossotti's relation. A single permittivity is a mean over directions, and the single index and the reflectance follow from the mean electronic permittivity. The principal indices are listed lowest first, and the birefringence is their spread.", "Tensors have x along a and y in the plane of a and b, and a Born tensor is that of the atom at its site's listed position, with a row for each direction of the field. An element's sites are numbered in the structure's order.", "The listed frequencies are harmonic, at Γ and transverse, with each degenerate set given once. Stability away from Γ wasn't calculated.", "The static permittivity is for a cell that keeps its shape, so it leaves out any part from a piezoelectric strain.", "The values leave out spin–orbit coupling.", "The remaining notes are on the crystal's structure and ground state.", "Without spin–orbit coupling, a narrow gap in r²SCAN+rVV10 of a compound of Sb, Te, Hg or Tl can be too wide as well as too narrow.", "With spin–orbit coupling a gap in r²SCAN+rVV10 is usually too narrow, so it needn't be nearer the real one than the gap without."], "caution": "Some of these results are doubtful; see the notes after them.", "values": {"static_permittivity": 17.2, "electronic_permittivity": 9.42, "ionic_permittivity": 7.77, "refractive_index": 3.07, "principal_refractive_indices": [2.994, 3.106, 3.106], "birefringence": 0.113, "reflectance_below_the_gap": 0.259, "electronic_polarisability_Å3_per_formula_unit": 32.5, "static_permittivity_tensor": [[15.8, 0, 0], [0, 15.8, 0], [0, 0, 19.9]], "electronic_permittivity_tensor": [[9.65, 0, 0], [0, 9.65, 0], [0, 0, 8.96]], "born_charges_e": [{"site": "Hg1", "mean": 2.78, "tensor": [[3.04, -0.5, 0], [0.5, 3.04, 0], [0, 0, 2.27]]}, {"site": "Hg2", "mean": 2.73, "tensor": [[2.59, 0.01, 0], [-0.01, 2.59, 0], [0, 0, 3.03]]}, {"site": "Ge", "mean": 2.84, "tensor": [[2.85, 1.09, 0], [-1.09, 2.85, 0], [0, 0, 2.82]]}, {"site": "Se", "mean": -2.09, "tensor": [[-2.35, -0.81, -0.49], [-0.51, -1.89, 0.3], [-0.24, 0.22, -2.03]]}], "infrared_active_frequencies_cm-1": [35, 47, 51, 82, 137, 161, 162, 165, 255, 279], "permittivity_that_each_adds": [0.49, 0.22, 2.83, 1.33, 1.4, 0.27, 0.2, 0.19, 0.62, 0.21], "other_optical_frequencies_cm-1": [136, 167, 198], "highest_polar_longitudinal_frequency_cm-1": 290}, "structure": {"cell": {"a": 5.723, "c": 11.285}, "sites": [["Hg", "2a", 0, 0, 0], ["Hg", "2c", 0, 0.5, 0.25], ["Ge", "2b", 0, 0, 0.5], ["Se", "8g", 0.1909, 0.2611, 0.632]], "relaxed_in": "r²SCAN+rVV10", "starting_structure": "a measured one from the Crystallography Open Database"}, "ground_state": {"method": "r²SCAN+rVV10", "program": "dft", "energy_above_hull_meV_per_atom": 0, "magnetic_order": "none"}, "notes_on_the_results": {"notes": ["The least direct gap is only 0.77 eV in r²SCAN+rVV10, whose gaps are usually too narrow, so the electronic permittivity and the figures that grow with it may be too large. In our tests r²SCAN's ε∞ was 7% above measurement in GaAs, but 29% in Cu₂O, whose band edge has d states.", "Of the 7.77 that the ions add to the mean permittivity, 2.83 comes from the vibration at 51 cm⁻¹ (kinetic energy 45% Hg, 40% Se and 14% Ge), 1.40 from that at 137 cm⁻¹ (78% Se and 20% Hg) and 1.33 from that at 82 cm⁻¹ (45% Se, 32% Hg and 24% Ge). The lowest vibration that adds 0.1 or more is at 35 cm⁻¹ (80% Hg and 19% Se), and adds 0.49. The polar vibrations' mean frequency, weighted by what each adds and taken over inverse squares, is 64 cm⁻¹.", "The lowest optical vibration's kinetic energy is 80% Hg and 19% Se, and the highest one's 65% Ge and 34% Se.", "The remaining notes are on the crystal's structure and ground state.", "An estimate puts this formula's other structure higher. It rests on a stored DFT result in the DFT code's r²SCAN, shifted by a fit to the scale of the DFT code's r²SCAN+rVV10. Only the shift depends on a structure that a learned potential relaxed."]}, "run_times": {"this_property": ["r²SCAN+rVV10 finite-difference Γ-point phonons with their ground state (7 atoms, 200 k-points): 91 s on 16 vCPUs (AMD EPYC).", "r²SCAN DFPT permittivity and Born charges with their ground state (7 atoms, 200 k-points, further k-points of its own for the field's response): 47 s on 16 vCPUs (AMD EPYC).", "Together these used 37 vCPU-minutes."]}}